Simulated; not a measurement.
{"formula": "CeRu4Sb12", "space_group": "Im-3", "property": "a calculation that gave no result", "of": "relaxed structure and ground state", "method": {"name": "LAK", "program": "VASP 6.6.1", "in_general": "The crystal is relaxed with density functional theory in VASP, a plane-wave PAW code, using LAK, a meta-GGA functional, with spin. DFT starts from a learned potential's guess (PET-MAD or PET-OMat) where that lies near the starting structure, and from the starting structure too where the guess goes far. A few collinear magnetic orders are tried wherever a moment survives, and the relaxation keeps the starting symmetry unless such an order lowers it. All this is at 0 K, for perfectly ordered crystals, without zero-point energy, spin–orbit coupling, a Hubbard U or long-range dispersion forces. VASP gives the energies, forces and stresses, and our own optimiser moves the atoms and the cell, with the stress corrected for the finite cutoff."}, "notes": ["Its times may leave out other runs that it had begun."], "structure": {"relaxed_in": null, "starting_structure": "a calculated one from the Materials Project", "before_relaxation": {"space_group": "Im-3", "cell": {"a": 9.377}, "sites": [["Ce", "2a", 0, 0, 0], ["Ru", "8c", 0.25, 0.25, 0.25], ["Sb", "24g", 0, 0.158, 0.3383]]}}, "notes_on_the_results": {"notes": ["The electrons did not reach self-consistency."]}, "run_times": {"this_calculation": ["VASP, LAK single point, with its SCF unconverged, 2 runs (17 atoms, 3×3×3 k-mesh, spin-polarised, light settings): 3.0 to 3.1 h each on 4 vCPUs (AMD EPYC).", "VASP, check of an input that wasn't run, unfinished: 1 s on 4 vCPUs (AMD EPYC).", "Together these used 24 vCPU-hours."]}}